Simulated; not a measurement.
{"property": "binding energies and charge levels of a defect pair", "host": "monoclinic HfO₂", "formula": "HfO2", "space_group": "P2_1/c", "defect": "S on a site of O next to Sn on a site of Hf", "symbol": "S_O–Sn_Hf", "method": "The defects' values and the gaps are calculated by DFT, and not measured. The main ones are the hybrid HSE06's, with PBE0's and r²SCAN's beside them where those were obtained. The program is the DFT code, a plane-wave PAW code, at 420 eV, with one mean-value k-point in each supercell. In every functional the cell is held at r²SCAN's lattice, and the host's sites and the distances between them are r²SCAN's. At each charge r²SCAN relaxed many starts in the small cell (sites, bonds made or broken, spins and random moves), and the best of those in the main cell. HSE06 then relaxed the best few at the charges that might be stable, with further starts where a carrier might settle on one atom. PBE0, whose gap is wider, relaxed HSE06's lowest states again. Charged cells have Kumagai and Oba's correction (Phys. Rev. B 89, 195205), by our own code, with the static permittivity. Band edges are the perfect crystal's in the same functional, a hybrid's from a coarse mesh plus r²SCAN's change to a fine one, and they aren't shifted to the measured gap. As a check of the size, r²SCAN's lowest structures were relaxed again in the large cell. There is no spin–orbit coupling, dispersion term or vibrational energy. Each run's spin is collinear and fixed. Open shells with no net spin were tried only on dangling bonds in a covalent crystal, or where some moments had turned over by themselves. Holes on separate anions were mostly tried only with parallel spins, so their net spin is undecided.", "known_error": "Against 60 measured levels of pairs, most of them in Si and none a deep one in an oxide, this method's HSE06 missed by 0.09 eV on average and by at most 0.42, so close levels or spins may be in the wrong order, and 14 of the 60 came out metastable or at or beyond a band's edge. Against 18 measured binding energies HSE06 missed by 0.21 eV on average and by at most 0.74, nearly always binding too strongly. Other functionals' values weren't checked against measurements. Levels in wide-gap oxides and nitrides are probably less sure, since they move with the share of exact exchange. The large cell moved about 95% of r²SCAN's levels and bindings by 0.09 eV or less, though it tends to move a layered host's further. Searching 61 defects again, with three times the random moves, found a lower state in HSE06 for 5 of them, by 0.2 to 0.5 eV, and at 7 of 183 stable charges.", "definitions": "The two parts are nearest neighbours of their kinds of site, except where an atom has left its site and joins them, and an interstitial lies beside its partner or on an atom beside it. A binding energy is the separate parts' energy less the pair's, so it's positive where they attract. At a fixed charge the parts share it in the cheapest way that their counted states allow, which may leave a hole (h⁺) or an electron (e⁻) to the crystal. At a given Fermi level each has its own stable charge, and electrons come and go at that level. A neutral defect is the lowest of its neutral state and its charged ones with their carriers given to the crystal, at the band's edge or self-trapped. Each charge has the lowest sites, shape and spin that were found for it, so a level may join states on unlike sites. Levels are thermodynamic. Stable charges, structures and unlabelled values are HSE06's. A level at or just beyond an edge is of a localised state, and may lie inside the real gap, above all where HSE06's is too narrow. Another functional's values are for the same charges, from its own valence band, and may lie outside its own gap. They're left out where no such state was obtained in it, or its lowest isn't counted. A state isn't counted if a carrier has over 30% of its weight spread on the far half of the atoms, so shallow, hydrogen-like levels are missing, and such a donor or acceptor shows as charged across the gap. Nor is one in which the host breaks down at an extreme charge, by joining its anions with more holes than the parts bring or by further atoms leaving their sites, though most that have a milder charge's shape do count, as do most pairs with v_O at +2. Such states weren't searched in full. A state's energy is its cell's less the perfect cell's, with its electrons exchanged at the valence band's top and no reservoir for its atoms. Its nearest atoms are in Å from its middle. An atom's moment is the spin in its share of the cell, which can be a neighbour's dangling bond's. A small v is a vacancy.", "notes_with_values_in_HSE06_unless_they_name_another_method": ["Some of these results are doubtful; see the notes after them."], "band_gap_eV": {"HSE06": 5.69, "PBE0": 6.45, "r2SCAN": 4.59}, "binding_energies": {"at_fixed_charge": [{"reaction": "S_O(+8) + Sn_Hf(0) → S_O–Sn_Hf(+8)", "doubt": "Undecided, since in HSE06 it would move by -0.9 eV with the rearranged states that aren't counted.", "binding_eV": {"HSE06": 0.05, "PBE0": 0.03, "r2SCAN": -0.19, "r2SCAN_in_the_large_cell": -0.25}}, {"reaction": "S_O(+6) + Sn_Hf(0) → S_O–Sn_Hf(+6)", "doubt": "Undecided, since in HSE06 it would move by -1.4 eV with the rearranged states that aren't counted.", "binding_eV": {"HSE06": 0.31, "PBE0": 0.31, "r2SCAN": 0.25, "r2SCAN_in_the_large_cell": 0.13}}, {"reaction": "S_O(+4) + Sn_Hf(0) → S_O–Sn_Hf(+4)", "binding_eV": {"HSE06": 0.49, "PBE0": 0.49, "r2SCAN": 0.38, "r2SCAN_in_the_large_cell": 0.4}}, {"reaction": "S_O(+2) + Sn_Hf(0) → S_O–Sn_Hf(+2)", "binding_eV": {"HSE06": 0.28, "PBE0": 0.28, "r2SCAN": 0.25, "r2SCAN_in_the_large_cell": 0.24}}, {"reaction": "S_O(0) + Sn_Hf(0) → S_O–Sn_Hf(0)", "binding_eV": {"HSE06": 0.74, "PBE0": 0.74, "r2SCAN": 0.67, "r2SCAN_in_the_large_cell": 0.69}}, {"reaction": "S_O(0) + Sn_Hf(-2) → S_O–Sn_Hf(-2)", "binding_eV": {"HSE06": 0.64, "PBE0": 0.64, "r2SCAN": 0.63, "r2SCAN_in_the_large_cell": 0.68}}], "by_fermi_level_in_HSE06": [{"fermi_level": "the host's own trapped hole's", "reaction": "S_O(+8) + Sn_Hf(+1) + e⁻ → S_O–Sn_Hf(+8)", "doubt": "Undecided, since in HSE06 it would move by -0.8 eV with the rearranged states that aren't counted.", "binding_eV": {"HSE06": -0.01}}, {"fermi_level": "mid-gap", "reaction": "S_O(0) + Sn_Hf(0) → S_O–Sn_Hf(0)", "binding_eV": {"HSE06": 0.74}}, {"fermi_level": "the conduction band's bottom", "reaction": "S_O(-1) + Sn_Hf(-2) → S_O–Sn_Hf(-2) + e⁻", "binding_eV": {"HSE06": 0.52}}], "between_neutral_defects_in_HSE06": {"binding_eV": {"HSE06": 0.74}, "with_their_carriers_in_the_crystal": []}}, "stable_charges_in_HSE06": [8, 6, 4, 2, 0, -2], "charge_transition_levels": [{"transition": "(+8/+6)", "above_valence_band_eV": {"HSE06": 0.28, "PBE0": 0.65, "r2SCAN": -0.56, "r2SCAN_in_the_large_cell": -0.48}, "below_conduction_band_in_HSE06_eV": 5.4}, {"transition": "(+6/+4)", "above_valence_band_eV": {"HSE06": 0.92, "PBE0": 1.3, "r2SCAN": 0.15, "r2SCAN_in_the_large_cell": 0.1}, "below_conduction_band_in_HSE06_eV": 4.76}, {"transition": "(+4/+2)", "above_valence_band_eV": {"HSE06": 1.57, "PBE0": 1.94, "r2SCAN": 0.73, "r2SCAN_in_the_large_cell": 0.77}, "below_conduction_band_in_HSE06_eV": 4.12}, {"transition": "(+2/0)", "above_valence_band_eV": {"HSE06": 1.79, "PBE0": 2.18, "r2SCAN": 1.02, "r2SCAN_in_the_large_cell": 1.01}, "below_conduction_band_in_HSE06_eV": 3.89}, {"transition": "(0/-2)", "above_valence_band_eV": {"HSE06": 4.59, "PBE0": 4.99, "r2SCAN": 3.84, "r2SCAN_in_the_large_cell": 3.83}, "below_conduction_band_in_HSE06_eV": 1.1}], "levels_of_metastable_charges_between": [{"transition": "(+8/+7)", "above_valence_band_eV": {"HSE06": 3.12}, "below_conduction_band_in_HSE06_eV": 2.57}, {"transition": "(+6/+5)", "above_valence_band_eV": {"HSE06": 1.66, "r2SCAN": 0.65}, "below_conduction_band_in_HSE06_eV": 4.02}, {"transition": "(+5/+4)", "above_valence_band_eV": {"HSE06": 0.18, "r2SCAN": -0.35}, "below_conduction_band_in_HSE06_eV": 5.5}, {"transition": "(+4/+3)", "above_valence_band_eV": {"HSE06": 2.23, "r2SCAN": 1.19}, "below_conduction_band_in_HSE06_eV": 3.46}, {"transition": "(+3/+2)", "above_valence_band_eV": {"HSE06": 0.91, "r2SCAN": 0.28}, "below_conduction_band_in_HSE06_eV": 4.78}, {"transition": "(+2/+1)", "above_valence_band_eV": {"HSE06": 2.39, "r2SCAN": 1.47}, "below_conduction_band_in_HSE06_eV": 3.3}, {"transition": "(+1/0)", "above_valence_band_eV": {"HSE06": 1.2, "r2SCAN": 0.57}, "below_conduction_band_in_HSE06_eV": 4.49}, {"transition": "(0/-1)", "above_valence_band_eV": {"HSE06": 4.91, "r2SCAN": 4.1}, "below_conduction_band_in_HSE06_eV": 0.78}, {"transition": "(-1/-2)", "above_valence_band_eV": {"HSE06": 4.27, "r2SCAN": 3.58}, "below_conduction_band_in_HSE06_eV": 1.42}], "parts_alone": {"S_O": {"stable_charges_in_HSE06": [8, 6, 4, 2, 0, -1], "charge_transition_levels": [{"transition": "(+8/+6)", "above_valence_band_eV": {"HSE06": 0.42, "PBE0": 0.8, "r2SCAN": -0.34, "r2SCAN_in_the_large_cell": -0.28}, "below_conduction_band_in_HSE06_eV": 5.27}, {"transition": "(+6/+4)", "above_valence_band_eV": {"HSE06": 1.02, "PBE0": 1.39, "r2SCAN": 0.22, "r2SCAN_in_the_large_cell": 0.23}, "below_conduction_band_in_HSE06_eV": 4.67}, {"transition": "(+4/+2)", "above_valence_band_eV": {"HSE06": 1.46, "PBE0": 1.84, "r2SCAN": 0.67, "r2SCAN_in_the_large_cell": 0.69}, "below_conduction_band_in_HSE06_eV": 4.22}, {"transition": "(+2/0)", "above_valence_band_eV": {"HSE06": 2.02, "PBE0": 2.41, "r2SCAN": 1.23, "r2SCAN_in_the_large_cell": 1.24}, "below_conduction_band_in_HSE06_eV": 3.66}, {"transition": "(0/-1)", "above_valence_band_eV": {"HSE06": 5.57, "PBE0": 5.98, "r2SCAN": 4.71}, "below_conduction_band_in_HSE06_eV": 0.12}], "levels_of_metastable_charges_between": [{"transition": "(+8/+7)", "above_valence_band_eV": {"HSE06": 1.33, "r2SCAN": 0.43}, "below_conduction_band_in_HSE06_eV": 4.35}, {"transition": "(+6/+5)", "above_valence_band_eV": {"HSE06": 1.72, "r2SCAN": 0.73}, "below_conduction_band_in_HSE06_eV": 3.97}, {"transition": "(+5/+4)", "above_valence_band_eV": {"HSE06": 0.32, "r2SCAN": -0.29}, "below_conduction_band_in_HSE06_eV": 5.37}, {"transition": "(+4/+3)", "above_valence_band_eV": {"HSE06": 2.04, "PBE0": 2.42, "r2SCAN": 1.09, "r2SCAN_in_the_large_cell": 1.15}, "below_conduction_band_in_HSE06_eV": 3.64}, {"transition": "(+3/+2)", "above_valence_band_eV": {"HSE06": 0.88, "PBE0": 1.25, "r2SCAN": 0.25, "r2SCAN_in_the_large_cell": 0.24}, "below_conduction_band_in_HSE06_eV": 4.8}, {"transition": "(+2/+1)", "above_valence_band_eV": {"HSE06": 2.51, "PBE0": 2.9, "r2SCAN": 1.58, "r2SCAN_in_the_large_cell": 1.61}, "below_conduction_band_in_HSE06_eV": 3.18}, {"transition": "(+1/0)", "above_valence_band_eV": {"HSE06": 1.54, "PBE0": 1.92, "r2SCAN": 0.88, "r2SCAN_in_the_large_cell": 0.87}, "below_conduction_band_in_HSE06_eV": 4.15}]}, "Sn_Hf": {"stable_charges_in_HSE06": [1, 0, -2], "charge_transition_levels": [{"transition": "(+1/0)", "above_valence_band_eV": {"HSE06": 0.16, "PBE0": 0.54}, "below_conduction_band_in_HSE06_eV": 5.53}, {"transition": "(0/-2)", "above_valence_band_eV": {"HSE06": 4.54, "PBE0": 4.94, "r2SCAN": 3.82, "r2SCAN_in_the_large_cell": 3.82}, "below_conduction_band_in_HSE06_eV": 1.15}], "levels_of_metastable_charges_between": [{"transition": "(0/-1)", "above_valence_band_eV": {"HSE06": 4.76, "PBE0": 5.17, "r2SCAN": 4.01, "r2SCAN_in_the_large_cell": 4.01}, "below_conduction_band_in_HSE06_eV": 0.92}, {"transition": "(-1/-2)", "above_valence_band_eV": {"HSE06": 4.31, "PBE0": 4.71, "r2SCAN": 3.62, "r2SCAN_in_the_large_cell": 3.63}, "below_conduction_band_in_HSE06_eV": 1.37}]}}, "states": [{"method": "HSE06", "charge": 8, "stable_for_fermi_levels_eV": [0.0, 0.28], "net_spin_μB": 0, "structure": "One O lies between the sites, with 1 S at 1.49 Å, 1 Sn at 2.14 Å, 7 O at 2.31 to 2.95 Å and 1 Hf at 2.64 Å. One S lies 0.78 Å from a 7-fold site of Hf, with 4 O at 1.44 to 1.49 Å and 1 Hf at 3.05 Å. One Sn lies between the sites, with 6 O at 1.92 to 2.15 Å. A 4-fold site of O is empty, 1.51 Å from the O, 2.59 Å from the S and 2.76 Å from the Sn. A 4-fold site of O is empty, 1.48 Å from the O, 2.48 Å from the S and 2.36 Å from the Sn. The two empty sites are 2.65 Å apart. Of the host's other atoms, these have drawn together: Hf–O from 3.73 to 2.31 Å. Of the host's other atoms, these have drawn apart: Hf–O from 2.04 to 2.68 Å and Hf–O from 2.24 to 2.93 Å.", "energy_eV": {"HSE06": 9357.058}, "of_which_Kumagai_Oba_correction_eV": 5.167, "nearest_atoms": ["O -0.20 -0.25 -0.11", "S 0.44 -1.58 0.12", "Sn 1.11 1.36 0.43", "O 1.87 -1.65 0.30", "O 0.03 -2.34 -1.09", "O -0.25 -2.17 1.30", "O 2.19 0.69 -1.01", "O -0.53 2.19 1.38", "O 1.40 0.20 2.02", "O 2.26 2.97 0.62", "O 0.13 2.51 -1.10", "Hf -1.79 1.84 -0.38", "Hf -1.23 -1.30 -3.15", "Hf -2.18 -1.32 2.45", "O 0.03 0.29 -3.98", "O -1.26 0.14 3.68", "O -3.48 0.03 1.81", "Hf 0.27 1.46 3.24", "O -3.10 0.44 -0.79", "Hf 1.64 1.66 -2.84", "Hf 3.89 1.81 -0.41", "O -2.77 -0.08 -3.34", "O 2.83 2.92 -1.84", "O 2.93 2.78 -4.39"], "next_state_found": {"method": "HSE06", "higher_by_eV": {"HSE06": 0.14}, "net_spin_μB": 0, "structure": "One O lies between the sites, with 1 S at 1.48 Å, 6 O at 2.35 to 2.76 Å, 1 Sn at 2.47 Å and 1 Hf at 2.53 Å. One S lies 0.72 Å from a 7-fold site of Hf, with 4 O at 1.45 to 1.50 Å and 1 Hf at 3.04 Å. One Sn lies between the sites, with 6 O at 1.92 to 2.47 Å and 1 Hf at 2.74 Å. A 4-fold site of O is empty, 1.64 Å from the O, 2.53 Å from the S and 3.37 Å from the Sn. A 4-fold site of O is empty, 1.34 Å from the O, 2.44 Å from the S and 2.61 Å from the Sn. The two empty sites are 2.65 Å apart. Of the host's other atoms, these have drawn apart: Hf–O from 2.04 to 2.70 Å."}}, {"method": "HSE06", "charge": 7, "stable_for_fermi_levels_eV": null, "net_spin_μB": 1, "structure": "One O lies between the sites, with 1 S at 1.48 Å, 1 Sn at 2.32 Å, 5 O at 2.33 to 2.78 Å and 1 Hf at 2.66 Å. One S lies 0.78 Å from a 7-fold site of Hf, with 4 O at 1.44 to 1.49 Å and 1 Hf at 3.03 Å. One Sn lies between the sites, with 5 O at 1.93 to 2.37 Å and 1 Hf at 2.69 Å. A 4-fold site of O is empty, 1.62 Å from the O, 2.57 Å from the S and 3.12 Å from the Sn. A 4-fold site of O is empty, 1.39 Å from the O, 2.50 Å from the S and 2.45 Å from the Sn. The two empty sites are 2.65 Å apart. Of the host's other atoms, these have drawn apart: Hf–O from 2.04 to 2.66 Å. Its largest moments, in μB, are 0.31 on Sn, 0.19 on O and 0.15 on O.", "energy_eV": {"HSE06": 9360.175}, "of_which_Kumagai_Oba_correction_eV": 4.083}, {"method": "HSE06", "charge": 6, "stable_for_fermi_levels_eV": [0.28, 0.92], "net_spin_μB": 0, "structure": "One O lies between the sites, with 1 S at 1.53 Å, 2 Hf at 2.17 to 2.81 Å and 5 O at 2.38 to 2.79 Å. One S lies between the sites, with 3 O at 1.53 to 1.55 Å, 4 Hf at 2.82 to 3.03 Å and 1 Sn at 2.88 Å. One Sn lies 0.34 Å from a 7-fold site of Hf, with 6 O at 1.97 to 2.44 Å and 1 S at 2.88 Å. A 3-fold site of O is empty, 1.27 Å from the O, 2.31 Å from the S and 2.37 Å from the Sn. A 3-fold site of O is empty, 1.76 Å from the O, 2.66 Å from the S and 4.83 Å from the Sn. The two empty sites are 2.83 Å apart.", "energy_eV": {"HSE06": 9357.628}, "of_which_Kumagai_Oba_correction_eV": 3.212, "nearest_atoms": ["O 0.35 -0.29 0.41", "S -0.05 -0.85 -0.96", "Sn -0.90 1.86 -1.46", "O 0.67 0.06 -1.96", "O 0.80 -2.14 -1.01", "O -1.45 3.13 -2.86", "O 0.91 2.49 -1.00", "O -1.82 3.20 -0.21", "O -2.13 0.60 -0.30", "O -1.68 0.57 -2.95", "O 2.53 -2.07 2.27", "Hf -1.55 -0.59 1.41", "Hf 1.88 2.04 0.82", "Hf 1.87 -3.39 0.75", "Hf 1.35 -0.90 3.52", "O -1.89 -2.10 -0.07", "O -0.38 0.09 2.90", "O -1.33 -2.17 -2.78", "O 0.50 3.34 1.53", "O 0.02 -4.09 0.50", "O 0.13 -2.42 4.04", "O 2.90 0.45 -0.43", "O 2.36 0.56 2.21", "Hf 2.59 -1.00 -1.95"], "next_state_found": {"method": "HSE06", "higher_by_eV": {"HSE06": 0.1}, "net_spin_μB": 0, "structure": "One S lies between the sites, with 3 O at 1.52 to 1.54 Å, 3 Hf at 2.65 to 3.01 Å and 1 Sn at 2.79 Å. One Sn lies 0.41 Å from a 7-fold site of Hf, with 6 O at 1.98 to 2.25 Å and 1 S at 2.79 Å. A 4-fold site of O is empty, 1.94 Å from the S and 2.49 Å from the Sn. Those two atoms are 2.79 Å apart. Of the host's other atoms, these have drawn apart: Hf–O from 2.14 to 2.93 Å."}}, {"method": "HSE06", "charge": 5, "stable_for_fermi_levels_eV": null, "net_spin_μB": 1, "structure": "One S lies between the sites, with 3 O at 1.57 to 1.76 Å and 3 Hf at 2.52 to 3.08 Å. One Sn lies on a 7-fold site of Hf, with 6 O at 1.99 to 2.20 Å. A 3-fold site of O is empty, 1.94 Å from the S and 2.31 Å from the Sn. Those two atoms are 3.12 Å apart. Its largest moments, in μB, are 0.48 on S, 0.13 on O and 0.12 on O.", "energy_eV": {"HSE06": 9359.293}, "of_which_Kumagai_Oba_correction_eV": 2.204}, {"method": "HSE06", "charge": 4, "stable_for_fermi_levels_eV": [0.92, 1.57], "net_spin_μB": 0, "structure": "One S lies between the sites, with 2 O at 1.53 to 1.57 Å, 1 Sn at 2.39 Å and 2 Hf at 2.65 to 3.22 Å. One Sn lies between the sites, with 5 O at 1.98 to 2.13 Å and 1 S at 2.39 Å. A 7-fold site of Hf is empty, 1.18 Å from the S and 1.21 Å from the Sn. A 3-fold site of O is empty, 1.42 Å from the S and 3.08 Å from the Sn. The two empty sites are 2.05 Å apart. Those two atoms are 2.39 Å apart.", "energy_eV": {"HSE06": 9359.478}, "of_which_Kumagai_Oba_correction_eV": 1.443, "nearest_atoms": ["S -0.71 0.47 -0.18", "Sn 1.60 0.09 0.26", "O -0.92 1.67 0.74", "O -0.51 1.01 -1.64", "O 1.22 -1.30 1.61", "O 2.10 1.52 -1.01", "O 1.64 1.36 1.80", "O 1.59 -1.31 -1.21", "O 3.58 -0.66 -0.04", "Hf -2.59 -2.49 0.62", "O -3.42 -1.32 -1.02", "Hf -2.24 -0.17 -2.25", "O -1.65 -1.53 2.24", "O -0.88 -1.59 -2.71", "O -3.13 1.40 -0.90", "O -0.73 -3.31 0.74", "Hf 2.72 -2.56 0.60", "Hf 3.15 -0.17 -2.25"], "next_state_found": {"method": "HSE06", "higher_by_eV": {"HSE06": 0.11}, "net_spin_μB": 0, "structure": "One S lies between the sites, with 2 O at 1.61 to 1.66 Å and 3 Hf at 2.50 to 2.93 Å. One Sn lies on a 7-fold site of Hf, with 6 O at 2.00 to 2.17 Å. A 3-fold site of O is empty, 1.97 Å from the S and 2.29 Å from the Sn. Those two atoms are 3.24 Å apart."}}, {"method": "HSE06", "charge": 3, "stable_for_fermi_levels_eV": null, "net_spin_μB": 1, "structure": "One S lies between the sites, with 2 O at 1.68 to 2.02 Å and 3 Hf at 2.48 to 2.85 Å. One Sn lies on a 7-fold site of Hf, with 6 O at 2.01 to 2.23 Å. A 3-fold site of O is empty, 1.57 Å from the S and 2.27 Å from the Sn. Those two atoms are 3.40 Å apart. Its largest moments, in μB, are 0.51 on S, 0.13 on O, 0.13 on O and 0.11 on O.", "energy_eV": {"HSE06": 9361.704}, "of_which_Kumagai_Oba_correction_eV": 0.764}, {"method": "HSE06", "charge": 2, "stable_for_fermi_levels_eV": [1.57, 1.79], "net_spin_μB": 0, "structure": "One S lies between the sites, with 1 O at 1.69 Å and 3 Hf at 2.48 to 2.58 Å. One Sn lies on a 7-fold site of Hf, with 6 O at 2.02 to 2.21 Å. A 3-fold site of O is empty, 1.36 Å from the S and 2.26 Å from the Sn. Those two atoms are 3.36 Å apart.", "energy_eV": {"HSE06": 9362.613}, "of_which_Kumagai_Oba_correction_eV": 0.329, "nearest_atoms": ["S 0.12 -0.01 1.53", "Sn -0.44 -0.35 -1.77", "O 0.00 1.16 2.74", "O 0.71 1.22 -2.30", "O 1.30 -1.25 -1.25", "O -1.08 -1.75 -3.09", "O -1.77 0.86 -0.68", "O -1.43 -1.77 -0.45", "O -1.57 0.75 -3.32", "Hf -1.00 2.11 0.93", "Hf 2.31 -0.78 0.55", "O 0.99 -2.35 1.15", "Hf -1.37 -0.39 3.60", "O -2.45 0.82 1.96", "O 0.40 -1.42 3.87", "O 0.87 2.89 1.17", "O 2.78 0.77 1.92", "O -2.02 -1.82 2.16", "O 3.13 0.81 -0.67"], "next_state_found": {"method": "HSE06", "higher_by_eV": {"HSE06": 0.07}, "net_spin_μB": 0, "structure": "One S lies between the sites, with 1 O at 1.67 Å, 1 Sn at 2.45 Å and 2 Hf at 2.49 to 2.66 Å. One Sn lies on a 7-fold site of Hf, with 6 O at 2.04 to 2.16 Å and 1 S at 2.45 Å. A 3-fold site of O is empty, 1.28 Å from the S and 2.27 Å from the Sn. Those two atoms are 2.45 Å apart."}}, {"method": "HSE06", "charge": 1, "stable_for_fermi_levels_eV": null, "net_spin_μB": 1, "structure": "One Sn lies 0.34 Å from a 7-fold site of Hf, with 6 O at 2.01 to 2.58 Å and 1 S at 2.33 Å. One S lies 0.88 Å from a 3-fold site of O, with 1 Sn at 2.33 Å, 8 O at 2.37 to 2.97 Å and 3 Hf at 2.48 to 2.88 Å. Those two atoms are 2.33 Å apart. Its largest moments, in μB, are 0.47 on S and 0.35 on O.", "energy_eV": {"HSE06": 9365.004}, "of_which_Kumagai_Oba_correction_eV": 0.079}, {"method": "HSE06", "charge": 0, "stable_for_fermi_levels_eV": [1.79, 4.59], "net_spin_μB": 0, "structure": "One Sn lies 0.38 Å from a 7-fold site of Hf, with 5 O at 2.00 to 2.19 Å and 1 S at 2.30 Å. One S lies 0.61 Å from a 3-fold site of O, with 1 Sn at 2.30 Å, 3 Hf at 2.44 to 3.11 Å and 8 O at 2.70 to 3.07 Å. Those two atoms are 2.30 Å apart.", "energy_eV": {"HSE06": 9366.201}, "of_which_Kumagai_Oba_correction_eV": 0, "nearest_atoms": ["Sn -0.45 -1.03 0.25", "S 0.45 1.03 -0.25", "O 1.35 -1.90 0.39", "O -1.54 -2.39 1.26", "O -1.10 -2.16 -1.34", "O 0.23 -0.33 2.18", "O -2.03 0.27 0.99", "Hf 2.70 1.94 -0.40", "Hf -0.01 1.47 -2.69", "O 1.44 3.49 0.23", "O -1.67 0.44 -1.83", "O -1.08 3.07 -1.46", "O 1.79 2.48 -2.29"], "next_state_found": {"method": "HSE06", "higher_by_eV": {"HSE06": 0.24}, "net_spin_μB": 0, "structure": "One Sn lies 0.38 Å from a 7-fold site of Hf, with 5 O at 1.98 to 2.27 Å and 1 S at 2.28 Å. One S lies on a 4-fold site of O, with 1 Sn at 2.28 Å, 3 Hf at 2.46 to 2.51 Å and 8 O at 2.72 to 3.05 Å. Those two atoms are 2.28 Å apart."}}, {"method": "HSE06", "charge": -1, "stable_for_fermi_levels_eV": null, "net_spin_μB": 1, "structure": "One S lies 0.70 Å from a 3-fold site of O, with 1 Sn at 2.38 Å, 3 Hf at 2.39 to 3.05 Å and 8 O at 2.69 to 3.08 Å. One Sn lies 0.35 Å from a 7-fold site of Hf, with 5 O at 2.03 to 2.46 Å and 1 S at 2.38 Å. Those two atoms are 2.38 Å apart. Its largest moments, in μB, are 0.34 on Sn, 0.15 on S and 0.10 on O.", "energy_eV": {"HSE06": 9371.11}, "of_which_Kumagai_Oba_correction_eV": 0.102}, {"method": "HSE06", "charge": -2, "stable_for_fermi_levels_eV": [4.59, 5.69], "net_spin_μB": 0, "structure": "One Sn lies on a 7-fold site of Hf, with 6 O at 2.14 to 2.70 Å and 1 S at 2.65 Å. One S lies 0.87 Å from a 3-fold site of O, with 3 Hf at 2.39 to 2.89 Å, 1 Sn at 2.65 Å and 8 O at 2.65 to 3.04 Å. Those two atoms are 2.65 Å apart.", "energy_eV": {"HSE06": 9375.377}, "of_which_Kumagai_Oba_correction_eV": 0.361, "nearest_atoms": ["Sn -0.15 -0.15 -1.31", "S 0.15 0.15 1.31", "O 1.73 -1.12 -0.96", "O 0.92 1.59 -2.01", "O -1.06 -1.70 -2.87", "Hf -0.93 2.28 1.41", "Hf 2.40 -0.62 0.93", "O -1.58 -1.84 -0.02", "O -1.54 1.09 -3.08", "O 1.20 -2.27 1.52", "O -2.10 1.28 -0.12", "O -0.19 1.74 3.51", "Hf -1.12 -0.03 3.89", "O -1.83 -1.56 2.56", "O -2.40 1.01 2.41"], "next_state_found": {"method": "HSE06", "higher_by_eV": {"HSE06": 0.28}, "net_spin_μB": 0, "structure": "One S lies 0.77 Å from a 3-fold site of O, with 4 Hf at 2.37 to 3.06 Å, 1 Sn at 2.43 Å and 7 O at 2.70 to 3.03 Å. One Sn lies 0.35 Å from a 7-fold site of Hf, with 5 O at 2.11 to 2.60 Å and 1 S at 2.43 Å. Those two atoms are 2.43 Å apart."}}, {"method": "HSE06", "charge": -3, "stable_for_fermi_levels_eV": null, "net_spin_μB": 1, "structure": "One Sn lies on a 7-fold site of Hf, with 6 O at 2.14 to 2.68 Å and 1 S at 2.63 Å. One S lies 0.85 Å from a 3-fold site of O, with 3 Hf at 2.39 to 2.91 Å, 1 Sn at 2.63 Å and 8 O at 2.63 to 3.05 Å. Those two atoms are 2.63 Å apart. Its largest moments, in μB, are 0.34 on Hf.", "energy_eV": {"HSE06": 9381.168}, "of_which_Kumagai_Oba_correction_eV": 0.757}, {"method": "HSE06", "charge": -4, "stable_for_fermi_levels_eV": null, "net_spin_μB": 0, "structure": "One S lies 0.82 Å from a 3-fold site of O, with 3 Hf at 2.39 to 2.94 Å, 8 O at 2.61 to 3.05 Å and 1 Sn at 2.62 Å. One Sn lies on a 7-fold site of Hf, with 6 O at 2.13 to 2.68 Å and 1 S at 2.62 Å. Those two atoms are 2.62 Å apart.", "energy_eV": {"HSE06": 9387.187}, "of_which_Kumagai_Oba_correction_eV": 1.299}, {"method": "HSE06", "charge": -5, "stable_for_fermi_levels_eV": null, "net_spin_μB": 1, "structure": "One S lies between the sites, with 3 Hf at 2.39 to 2.73 Å, 7 O at 2.58 to 3.03 Å and 1 Sn at 2.66 Å. One Sn lies on a 7-fold site of Hf, with 6 O at 2.11 to 2.71 Å and 1 S at 2.66 Å. A 3-fold site of O is empty, 1.04 Å from the S and 1.92 Å from the Sn. Those two atoms are 2.66 Å apart. Its largest moments, in μB, are 0.32 on Hf and 0.16 on Sn.", "energy_eV": {"HSE06": 9393.484}, "of_which_Kumagai_Oba_correction_eV": 2.048}, {"method": "HSE06", "charge": -6, "stable_for_fermi_levels_eV": null, "net_spin_μB": 0, "structure": "One S lies between the sites, with 3 Hf at 2.39 to 2.70 Å, 7 O at 2.58 to 3.06 Å and 1 Sn at 2.64 Å. One Sn lies 0.42 Å from a 7-fold site of Hf, with 4 O at 2.11 to 2.69 Å and 1 S at 2.64 Å. A 3-fold site of O is empty, 1.08 Å from the S and 1.83 Å from the Sn. Those two atoms are 2.64 Å apart.", "energy_eV": {"HSE06": 9399.84}, "of_which_Kumagai_Oba_correction_eV": 2.977}], "search": {"charges_tried": [-6, -5, -4, -3, -2, -1, 0, 1, 2, 3, 4, 5, 6, 7, 8], "r2SCAN_relaxations_in_the_small_cell": 927, "r2SCAN_relaxations_in_the_main_cell": 124, "HSE06_relaxations": 53}, "host_crystal": {"lattice": "relaxed in r²SCAN", "primitive_cell_Å": ["5.1140 0.0000 -0.0063", "0.0000 5.1815 0.0000", "-0.8642 0.0000 5.2243"], "atoms_Å": ["Hf 0.8923 0.2168 1.5230", "Hf 3.3574 4.9648 3.6950", "Hf 3.7896 2.8075 1.0828", "Hf 0.4602 2.3740 4.1351", "O -0.1845 3.8465 2.7241", "O 4.4343 1.3350 2.4938", "O 4.0022 1.2557 5.1060", "O 0.2476 3.9258 0.1120", "O 1.6318 0.8613 3.4243", "O 2.6180 4.3202 1.7937", "O 2.1859 3.4521 4.4058", "O 2.0639 1.7294 0.8121"], "static_permittivity_in_r2SCAN_xx_yy_zz": [19.8, 18.3, 15.0], "supercells": {"small": {"atoms": 96, "nearest_image_Å": 10.6}, "main": {"atoms": 144, "nearest_image_Å": 12.4, "matrix": [[-1, 2, -1], [1, 2, 1], [2, -1, -1]], "k_point": [0.23, -0.23, -0.208]}, "large": {"atoms": 288, "nearest_image_Å": 15.9}}}, "notes_on_the_results": {"notes_with_values_in_HSE06_unless_they_name_another_method": ["S_O–Sn_Hf(+8) has rearranged so that the S lies 0.78 Å from a site of Hf, so its binding and levels aren't those of a plain pair on nearest sites.", "S_O–Sn_Hf(+8) has more of the host's atoms off their sites than at 0, so its further carriers may be held by the rearranged host as much as by the defect.", "S_O–Sn_Hf(+8) has a charge correction of 5.2 eV, so its energy is less sure.", "S_O–Sn_Hf(+8) fits a point charge poorly, so its correction may be off by 0.5 eV, by a rough estimate.", "S_O–Sn_Hf(+6) has more of the host's atoms off their sites than at 0, so its further carriers may be held by the rearranged host as much as by the defect.", "S_O–Sn_Hf(+6) has a charge correction of 3.2 eV, so its energy is less sure.", "S_O–Sn_Hf(+6) fits a point charge poorly, so its correction may be off by 0.2 eV, by a rough estimate.", "S_O(+8) moves, in r²SCAN, by -0.21 eV in the large cell, so its energy isn't converged with the size.", "S_O(+8) has a charge correction of 6.5 eV, so its energy is less sure.", "S_O(+8) fits a point charge poorly, so its correction may be off by 0.3 eV, by a rough estimate.", "S_O(+6) has more of the host's atoms off their sites than at 0, so its further carriers may be held by the rearranged host as much as by the defect.", "S_O(+6) has a charge correction of 3.7 eV, so its energy is less sure.", "S_O(+6) fits a point charge poorly, so its correction may be off by 0.2 eV, by a rough estimate.", "S_O(+6) has a state in which atoms of the host have joined or left their sites, which isn't counted, whether the host or a guest holds the further holes. It would lie under the less positive charges for a Fermi level below 1.60 eV. The state that is given lies 1.44 eV above it.", "The search of S_O–Sn_Hf went no further than +8, its own limit, though its parts alone reach +9 in all, so near the valence band a level may be missing and the binding too weak.", "In HSE06 the host traps a hole by itself, 0.10 eV from the band's edge, so a further one that a defect holds no more than 0.05 eV deeper isn't counted."]}, "run_times": ["search of many r²SCAN relaxations, four at a time, in the small cell, 17 runs (96 atoms): 1,665 to 6,008 s each on 16 vCPUs (AMD EPYC).", "r²SCAN relaxation, in the main cell, 133 runs: 79 to 645 s each on 8 vCPUs (AMD EPYC, Intel Xeon).", "HSE06 band edges, in the primitive cell (12 atoms): 17 s on 32 vCPUs (AMD EPYC).", "r²SCAN band edges, in the primitive cell, 2 runs (12 atoms): 8 to 42 s each on 32 vCPUs (AMD EPYC).", "HSE06 relaxation, in the main cell, 54 runs: 7 to 42 s each on one H100.", "r²SCAN relaxation, in the large cell: 94 s on 32 vCPUs (AMD EPYC).", "r²SCAN relaxation, in the large cell, 7 runs: 7 to 13 s each on one H100.", "PBE0 relaxation, in the main cell, 8 runs: 7 to 11 s each on one H100.", "PBE0 band edges, in the primitive cell (12 atoms): 15 s on 32 vCPUs (AMD EPYC)."]}